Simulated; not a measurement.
{"formula": "Ba3V2Se8", "space_group": "R-3m", "property": "band gap", "method": {"name": "HSE06, without phonons or spin–orbit coupling, but for the values that name the coupling", "program": "dft", "known_error": "We have no test on such crystals, and in our tests on other compounds of early transition metals HSE06 was usually wider than the measured gap, mostly an edge of absorption, by 0.4 to 1.0 eV."}, "notes": ["HSE06's band edges were sought on its k-mesh, at points where the ground state's bands lie at or near their edges, and where its own levels pointed to a narrower gap. So a place that symmetry doesn't fix is usually taken from those bands, and is only rough.", "Coordinates of k are in the reciprocal axes of the conventional cell."], "values": {"band_gap_eV": 1.51, "gap_type": "indirect", "valence_top_at": "Γ", "conduction_bottom_at": "zone-boundary point k = (0.5, 0, 0.5)", "least_direct_gap_eV": 1.75, "least_direct_gap_at": "near k = (0.01, 0, 0.85)", "band_gap_with_spin_orbit_eV": 1.5}, "structure": {"cell": {"a": 6.942, "c": 27.347}, "sites": [["Ba", "3a", 0, 0, 0], ["Ba", "6c", 0, 0, 0.2099], ["V", "6c", 0, 0, 0.4075], ["Se", "6c", 0, 0, 0.3251], ["Se", "18h", 0.1595, 0.8405, 0.1052]], "relaxed_in": "r²SCAN+rVV10", "starting_structure": "a calculated one from the Open Quantum Materials Database"}, "ground_state": {"method": "r²SCAN+rVV10", "program": "dft", "energy_above_hull_meV_per_atom": 14, "band_gap_eV": 0.97, "magnetic_order": "none"}, "notes_on_the_results": {"notes": ["The gap with spin–orbit coupling is HSE06's, less the 0.01 eV that the coupling takes from the gap in r²SCAN on this structure."]}, "run_times": {"this_property": ["HSE06 single point with band energies (13 atoms, 49 k-points, bands at 5 k-points): 45 s on 16 vCPUs (AMD EPYC).", "r²SCAN single point, 2 runs (13 atoms): 9 s (25 k-points) and 16 s (108 k-points) on 4 vCPUs (AMD EPYC).", "r²SCAN single point with band energies, 3 runs (13 atoms, 25 k-points): from 11 s (bands at 7 k-points) to 22 s (bands at 40 k-points) on 4 vCPUs (AMD EPYC), summing to 54 s.", "r²SCAN+SOC single point with band energies (13 atoms, 25 k-points, with a search for the band edges over many further k-points): 20 s on 16 vCPUs (AMD EPYC).", "Together these used 23 vCPU-minutes.", "Of these, the runs added for a study of the band edges with spin–orbit coupling (methods run: r²SCAN, r²SCAN+SOC) used 11 vCPU-minutes.", "A calculation may also rest on runs that weren't added for it."]}}